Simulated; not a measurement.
{"formula": "Zr5Sn3S", "space_group": "P6_3/mcm", "property": "surface energy and work function", "of": {"face": "(0 0 0 1)", "terminations": ["Zr (out of Zr2S), with Zr3Sn3 at 1.50 Å beneath it as cut", "ZrS (out of Zr2S), with Zr3Sn3 at 1.50 Å beneath it as cut"]}, "method": {"name": "r²SCAN on a slab", "program": "dft", "known_error": "In our r²SCAN tests, work functions were 0.2 eV too low on average and up to 0.7 (37 faces of 16 crystals), and five elements' mean surface energies within 21% of measurement; compounds' are untested."}, "notes": ["The surface stress is rough: in our test on one face of a metal, it went from 0.8 to 1.9 N/m with the mesh and the thickness.", "The cut shares one plane's atoms unevenly between the two sides, and a face that ends in a whole plane can have very different values.", "The slab's two sides differ, so its energy and stress are their means, and any pair of numbers is in the order of the terminations.", "The slab is bare and stoichiometric. A learned potential (PET-OMat) chose its cut and starting positions, from which r²SCAN relaxed it, with its middle held. A reconstruction may have been missed, and no other thickness was tried.", "The values leave out spin–orbit coupling."], "values": {"mean_surface_energy_J_per_m2": 1.52, "work_function_eV": [3.24, 3.63], "mean_tensile_surface_stress_averaged_over_directions_N_per_m": 1.1, "outer_atoms_move_out_from_slab_middle_A": [{"Zr": -0.26}, {"Zr": -0.21, "S": 0.06}]}, "structure": {"cell": {"a": 8.556, "c": 5.989}, "sites": [["Zr", "4d", "1/3", "2/3", 0], ["Zr", "6g", 0.2522, 0, 0.25], ["Sn", "6g", 0.6004, 0, 0.25], ["S", "2b", 0, 0, 0]], "relaxed_in": "r²SCAN", "starting_structure": "a calculated one from the Materials Project", "slab": {"atoms": 36, "thickness_A": 12.0, "surface_cell": {"a": 8.56, "b": 8.56, "gamma": 120.0}}}, "ground_state": {"method": "r²SCAN", "program": "dft", "energy_above_hull_meV_per_atom": 0, "magnetic_order": "none"}, "notes_on_the_results": {"notes": ["The cut breaks 22.1 Zr–Zr (2.99 to 3.69 Å), 18.9 Zr–Sn (3.01 to 3.25 Å) and 4.7 Zr–S (2.63 Å) bonds per nm², besides 4.7 Sn–Sn (3.45 Å) contacts, for the two new faces together.", "Another cut of this face gives 1.56 J/m², as the mean of its two sides.", "Another cut of this face gives 1.51 J/m²."]}, "run_times": {"this_property": ["The learned potential PET-OMat, first guess at the structure, which DFT may not use (18 atoms): 9 s on 4 vCPUs (Intel Xeon).", "The learned potential PET-OMat, screening and relaxations of candidate slabs, 3 runs (at most 112 atoms): from 51 s (1 face) to 4.3 min (11 faces) on 16 vCPUs (AMD EPYC), summing to 6.4 min.", "r²SCAN relaxation in a fixed cell, 3 runs (cell with vacuum, 6 steps): from 4 s (36 atoms, 35 k-points) to 7 s (90 atoms, 12 k-points) on one H100 GPU, summing to 18 s.", "r²SCAN relaxation in a fixed cell (36 atoms, 25 k-points, cell with vacuum, 5 steps): 25 s on 16 vCPUs (AMD EPYC).", "r²SCAN single point, 5 runs: from 37 s (36 atoms, 70 k-points, cell with vacuum) to 2.5 min (90 atoms, 24 k-points, cell with vacuum) on 16 vCPUs (AMD EPYC), summing to 7.2 min.", "r²SCAN single point, 3 runs: from 31 s (18 atoms, 539 k-points) to 1.8 min (18 atoms, 630 k-points) on 4 vCPUs, summing to 3.9 min.", "r²SCAN relaxation in a fixed cell (36 atoms, 25 k-points, cell with vacuum, 5 steps): 33 s on 16 vCPUs (AMD EPYC).", "r²SCAN single point (36 atoms, 49 k-points, cell with vacuum): 34 s on 16 vCPUs (AMD EPYC).", "Together these used 4.3 vCPU-hours and 18 s of an H100.", "These runs were for 5 cuts of its faces together."]}}